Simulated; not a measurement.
{"formula": "BaPd8As4", "space_group": "I4/m", "property": "plasma frequency and Fermi velocity", "method": {"name": "r²SCAN", "program": "The DFT code and BoltzTraP2 26.3.1", "known_error": "In our tests on 28 metals, its plasma frequencies missed the measured ones by 13% in the median and were mostly too high, most of all in the magnets Fe and FeSn, at 1.7 and 2.6 times the measured."}, "notes": ["BoltzTraP2 interpolated the bands from 353 irreducible k-points. The sums over the Fermi surface are at 300 K, without spin–orbit coupling. The plasma frequency is Drude's, unscreened. All electrons are taken to have one mean free path λ, which isn't calculated. Correlations that make electrons heavier are left out."], "structure": {"cell": {"a": 10.899, "c": 4.091}, "sites": [["Ba", "2a", 0, 0, 0], ["Pd", "8h", 0.0183, 0.3645, 0], ["Pd", "8h", 0.2405, 0.6592, 0], ["As", "8h", 0.2347, 0.4308, 0]], "relaxed_in": "r²SCAN", "starting_structure": "a calculated one, made by putting other elements into a structure from the Materials Project or the Crystallography Open Database and relaxing it with the learned potential PET-OMat"}, "values": {"plasma_frequency_eV": 3.17, "rms_fermi_velocity_1e5_m_per_s": 4.16, "resistivity_times_mean_free_path_1e-16_ohm_m2": 22.6, "lowest_plasma_frequency_eV": 3.14, "highest_plasma_frequency_eV": 3.19, "resistivity_times_mean_free_path_along_best_axis_1e-16_ohm_m2": 22.4, "resistivity_times_mean_free_path_along_worst_axis_1e-16_ohm_m2": 22.9}, "ground_state": {"method": "r²SCAN", "program": "dft", "energy_above_hull_meV_per_atom": 14, "magnetic_order": "none"}, "notes_on_the_results": {"notes": ["The plasma frequency is 3.19 eV in the ab plane and 3.14 along c, with a root mean square of 3.17. On their own k-mesh, these sums have 0.42 states per eV and atom at the Fermi level.", "The resistivity times λ is 22.4 × 10⁻¹⁶ Ω m² in the ab plane and 22.9 along c, with a harmonic mean of 22.6."]}, "run_times": {"this_property": ["r²SCAN single point with band energies, 5 runs (13 atoms, 180 k-points): from 10 s (bands at 53 k-points) to 36 s (bands at 320 k-points) on 16 vCPUs (AMD EPYC), summing to 2.1 min.", "BoltzTraP2, band interpolation and Boltzmann transport, 3 runs (13 atoms, 6 bands): from 4 s (53 irreducible k-points) to 9 s (143 irreducible k-points) on 4 vCPUs (Intel Xeon), summing to 17 s.", "Together these used 34 vCPU-minutes."]}}